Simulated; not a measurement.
{"formula": "MgFeGaO4", "space_group": "Imma", "property": "Bader charges", "method": {"name": "r²SCAN+U (U = 2.5 eV on Fe), with Bader's analysis of the density", "program": "our DFT code", "known_error": "In our tests on over 100 crystals, our DFT code's and VASP's mean charges of an element differed by 0.01 e in the median, and by about 0.3 e at most, in perchlorates, where our DFT code's match a calculation with all the electrons."}, "notes": ["A Bader charge is not an oxidation state: in a salt it's usually smaller, and in an alloy it also counts how the atoms share the space.", "Our own script averages the atoms' charges, and gives any maximum of the density on a bond between two like atoms of a non-metal or metalloid to those atoms.", "The remaining notes are on the crystal's structure and ground state.", "In our tests on oxides, the gap in r²SCAN with a U missed measured ones by 0.5 eV on average, and was about as often too wide as too narrow.", "r²SCAN+U can choose the wrong magnetic order, or give one to a crystal that really has none."], "structure": {"cell": {"a": 5.948, "b": 5.929, "c": 8.426}, "sites": [["Mg", "4e", 0, 0.25, 0.6259], ["Fe", "4c", 0.25, 0.25, 0.25], ["Ga", "4a", 0, 0, 0], ["O", "8h", 0, 0.0182, 0.2367], ["O", "8i", 0.226, 0.25, 0.0084]], "relaxed_in": "r²SCAN+U (U = 2.5 eV on Fe)", "starting_structure": "a calculated one, made by putting other elements into a structure from the Materials Project or the Crystallography Open Database and relaxing it with the learned potential PET-OMat"}, "values": {"mean_charges_e": {"Mg": 1.75, "Fe": 1.93, "Ga": 1.99, "O": -1.42}, "mean_basin_volumes_Å3": {"Mg": 5.3, "Fe": 7.5, "Ga": 7.0, "O": 13.6}}, "ground_state": {"method": "r²SCAN+U", "program": "our DFT code", "energy_above_hull_meV_per_atom": 38, "magnetic_order": "antiferromagnetic"}, "run_times": {"this_property": ["Our DFT code, r²SCAN+U single point with Bader charges (28 atoms, 150 k-points, spin-polarised): 49 s on 16 vCPUs (AMD EPYC)."]}}